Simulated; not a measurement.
{"material": "amorphous Hf₅₂Al₄₈ oxide", "family": "amorphous high-κ oxides", "design": {"base": "Hf", "second": "Al", "second_percent": 48, "third": null, "third_percent": 0, "fourth": null, "fourth_percent": 0, "nitrogen": 0}, "nominal_atomic_percent": {"Al": 17.39, "Hf": 18.84, "O": 63.77}, "method": "One cell of this glass, which learned potentials quenched from the melt and DFT then relaxed. One cell's values scatter about the glass's. Springs kept the hot anions from pairing. So fast a quench leaves more disorder than a real glass has, and the composition may really crystallise or unmix. VASP then calculated the cells in r²SCAN+rVV10 at one k-point, without spin. A learned potential proposes how the ions follow a strain or a field, and directions in which it slides are pinned. That can leave one cell's modulus a fifth too high. The moduli are Voigt's averages, an upper bound. Neighbours are counted within 1.32 times the cation's usual distance to its three nearest anions, and their means are over the cations. The mean bond length averages each kind of bond's median. The formation energy is from the elements' crystals and molecules, with no correction. The electrons' responses are plain r²SCAN's. The spectrum is of independent electrons on a finer mesh, with the empty bands raised by HSE06's shift. Tauc's line is fitted where α is 30,000 to 200,000 per cm, and no gap is given where it ends well below the cells' lowest transitions. The index is at 633 nm, from ε∞ in a finite field, with that spectrum's dispersion.", "check_against_measurements": {"summary": "Against measurements on dense films and bulk glasses of oxides and oxynitrides, this method's mean error, and its root-mean-square error in a change, were: density 1% low and 5% (45 cases); Young's modulus 18% low and 21% (29 cases); index 1% high and 3% (34 cases); dielectric constant κ 3% low and 37% (76 cases); Tauc gap 13% low and 23% (31 cases, and 1 with no value). Over amorphous materials of all sorts, they were 1% high and 2% for 50 bond lengths, and 1% high and 13% for 53 coordination numbers. No formation energy or thermal conductivity was compared.", "properties": {"density": {"bar": "met", "least_change_taken_as_resolved": "12%"}, "Young's modulus": {"bar": "missed, with an error in a change of 21% (23% among films), against a bar of 11% and 64% for predicting no change", "least_change_taken_as_resolved": "26%"}, "refractive index": {"bar": "missed, with an error in a change of 4.1% among films, against a bar of 3.5% and 19% for predicting no change", "least_change_taken_as_resolved": "7%"}, "dielectric constant κ": {"bar": "missed, with an error in a change of 37% (45% among films), against a bar of 15% and 90% for predicting no change", "least_change_taken_as_resolved": "57%"}, "Tauc gap": {"bar": "missed, with an error in a change of 23%, against a bar of 9% and 39% for predicting no change", "least_change_taken_as_resolved": "26%"}, "mean bond length": {"bar": "missed, with an error in a change of 2.7% among films, against a bar of 2% and 22% for predicting no change", "least_change_taken_as_resolved": "4%"}, "mean coordination number": {"bar": "missed, with an error in a change of 13% (15% among films), against a bar of 10% and 69% for predicting no change", "least_change_taken_as_resolved": "17%"}}}, "atoms_in_the_cell": {"Al": 18, "Hf": 19, "O": 65}, "density_g_per_cm3": 7.002, "youngs_modulus_gpa": 177.47, "mean_coordination": 5.676, "mean_bond_length_angstrom": 1.992, "formation_energy_ev_per_atom": -3.51, "bulk_modulus_gpa": 149.534, "shear_modulus_gpa": 68.143, "failures": [], "structure_from_the_learned_potential": {"cubic_cell_side_angstrom": 10.544, "positions_angstrom": {"Al": [[5.45, 8.628, 8.203], [8.156, 1.346, 1.532], [2.987, 6.709, 4.014], [10.493, 2.786, 0.906], [4.497, 3.47, 8.344], [4.645, 0.878, 7.016], [1.489, 9.307, 9.131], [6.025, 2.841, 6.076], [8.813, 3.168, 7.748], [6.526, 0.128, 4.315], [3.166, 8.48, 6.407], [0.439, 5.353, 9.43], [7.457, 3.857, 0.052], [9.422, 0.172, 9.04], [8.77, 6.552, 0.766], [0.733, 9.66, 4.205], [5.828, 7.001, 6.095], [2.097, 5.297, 1.429]], "Hf": [[8.994, 1.688, 4.36], [8.543, 9.25, 6.692], [4.87, 1.814, 0.758], [5.317, 5.996, 0.466], [5.674, 7.898, 3.304], [7.895, 6.092, 8.447], [1.262, 0.79, 6.525], [0.359, 10.258, 1.171], [3.426, 0.678, 3.575], [0.145, 4.917, 3.508], [7.143, 9.365, 10.525], [2.614, 3.616, 5.973], [3.091, 6.22, 8.663], [1.781, 2.361, 9.018], [4.952, 4.245, 3.105], [3.891, 8.909, 0.845], [8.901, 7.826, 3.424], [7.96, 4.934, 5.328], [0.24, 6.618, 6.282]], "O": [[10.36, 9.002, 2.754], [10.152, 10.29, 7.333], [6.661, 7.554, 9.236], [7.351, 9.099, 3.57], [8.348, 8.149, 1.215], [7.369, 5.624, 0.234], [2.265, 9.842, 5.383], [3.784, 4.927, 1.42], [3.534, 4.945, 4.287], [5.843, 5.956, 2.495], [7.044, 6.781, 4.611], [1.053, 4.846, 5.317], [3.735, 2.429, 9.772], [0.39, 3.675, 9.844], [2.443, 2.071, 4.735], [6.592, 8.487, 6.739], [6.598, 0.808, 0.661], [1.778, 5.929, 10.385], [5.165, 9.606, 9.728], [5.967, 3.565, 0.938], [7.377, 1.29, 3.18], [0.849, 2.673, 7.059], [4.494, 7.456, 4.962], [0.046, 0.658, 4.87], [1.731, 0.391, 8.529], [4.999, 9.912, 3.776], [0.91, 3.963, 1.866], [5.823, 8.197, 1.245], [1.005, 1.478, 0.312], [6.345, 3.892, 4.54], [1.638, 6.205, 2.888], [9.556, 6.233, 9.798], [9.372, 1.86, 8.706], [3.125, 1.771, 7.135], [7.709, 4.014, 8.883], [8.684, 2.972, 0.876], [1.754, 10.42, 2.876], [9.414, 6.069, 2.29], [8.899, 0.13, 0.458], [9.126, 7.376, 7.348], [10.435, 9.434, 9.793], [9.202, 3.665, 4.101], [9.854, 1.447, 2.385], [2.015, 9.219, 0.284], [1.1, 5.927, 7.93], [7.923, 0.228, 5.46], [7.909, 9.841, 8.644], [4.355, 9.716, 7.146], [9.251, 4.847, 7.05], [5.401, 1.267, 5.39], [4.446, 7.209, 7.414], [4.332, 2.348, 2.69], [10.021, 8.566, 5.176], [2.039, 7.297, 5.464], [9.515, 6.192, 4.7], [3.943, 7.23, 10.191], [5.66, 2.108, 7.84], [6.721, 5.646, 6.844], [2.2, 8.207, 7.992], [4.867, 5.014, 9.241], [4.599, 3.882, 6.521], [3.9, 0.254, 1.51], [3.655, 7.801, 2.603], [7.873, 2.86, 6.217], [2.76, 4.144, 8.155]]}}, "structure_relaxed_by_dft": {"cubic_cell_side_angstrom": 10.525, "positions_angstrom": {"Al": [[5.436, 8.614, 8.19], [8.135, 1.34, 1.531], [2.977, 6.704, 3.999], [10.476, 2.77, 0.914], [4.485, 3.464, 8.33], [4.63, 0.88, 7.003], [1.47, 9.279, 9.1], [6.023, 2.842, 6.068], [8.828, 3.159, 7.736], [6.509, 0.132, 4.302], [3.169, 8.461, 6.38], [0.44, 5.349, 9.417], [7.442, 3.845, 0.05], [9.398, 0.16, 9.019], [8.759, 6.539, 0.766], [0.736, 9.639, 4.19], [5.815, 6.974, 6.088], [2.101, 5.279, 1.429]], "Hf": [[8.972, 1.682, 4.353], [8.52, 9.232, 6.669], [4.854, 1.814, 0.759], [5.319, 6.009, 0.456], [5.674, 7.885, 3.3], [7.878, 6.078, 8.436], [1.263, 0.789, 6.507], [0.357, 10.223, 1.163], [3.419, 0.683, 3.571], [0.15, 4.902, 3.504], [7.128, 9.352, 10.509], [2.609, 3.621, 5.96], [3.084, 6.206, 8.651], [1.763, 2.353, 9.005], [4.959, 4.24, 3.088], [3.874, 8.9, 0.847], [8.888, 7.804, 3.414], [7.958, 4.923, 5.318], [0.238, 6.608, 6.278]], "O": [[10.346, 8.981, 2.749], [10.13, 10.261, 7.321], [6.635, 7.536, 9.238], [7.343, 9.088, 3.583], [8.323, 8.129, 1.234], [7.361, 5.612, 0.225], [2.273, 9.829, 5.362], [3.788, 4.927, 1.417], [3.538, 4.946, 4.273], [5.853, 5.948, 2.481], [7.035, 6.767, 4.602], [1.049, 4.845, 5.317], [3.72, 2.43, 9.753], [0.381, 3.674, 9.836], [2.425, 2.076, 4.727], [6.581, 8.46, 6.734], [6.577, 0.797, 0.675], [1.782, 5.916, 10.37], [5.145, 9.597, 9.709], [5.961, 3.555, 0.949], [7.355, 1.295, 3.17], [0.837, 2.67, 7.044], [4.481, 7.45, 4.96], [0.042, 0.65, 4.854], [1.723, 0.382, 8.506], [4.988, 9.892, 3.763], [0.924, 3.939, 1.869], [5.804, 8.197, 1.248], [1.003, 1.466, 0.309], [6.341, 3.884, 4.532], [1.635, 6.194, 2.878], [9.54, 6.231, 9.776], [9.377, 1.848, 8.7], [3.116, 1.776, 7.127], [7.716, 4.003, 8.866], [8.668, 2.961, 0.873], [1.747, 10.41, 2.867], [9.406, 6.041, 2.281], [8.872, 0.118, 0.454], [9.1, 7.361, 7.331], [10.399, 9.395, 9.771], [9.189, 3.657, 4.09], [9.834, 1.434, 2.375], [2.002, 9.203, 0.271], [1.097, 5.922, 7.922], [7.897, 0.239, 5.455], [7.879, 9.821, 8.62], [4.346, 9.699, 7.129], [9.245, 4.842, 7.038], [5.378, 1.271, 5.372], [4.439, 7.191, 7.402], [4.325, 2.35, 2.686], [10.002, 8.553, 5.164], [2.031, 7.29, 5.444], [9.502, 6.182, 4.686], [3.93, 7.23, 10.169], [5.652, 2.106, 7.824], [6.708, 5.626, 6.834], [2.194, 8.19, 7.96], [4.868, 5.008, 9.224], [4.592, 3.881, 6.505], [3.878, 0.263, 1.511], [3.649, 7.783, 2.599], [7.869, 2.857, 6.212], [2.751, 4.137, 8.137]]}}, "run_times": ["melt and quench on the learned potential PET-MAD-S 1.6, 6 runs (97 to 102 atoms): 4,659 to 7,549 s each on 4 vCPUs (AMD EPYC, Intel Xeon).", "r²SCAN+rVV10 relaxation in VASP, 6 runs (97 to 102 atoms): 228 to 527 s each on 16 vCPUs (AMD EPYC, Intel Xeon).", "r²SCAN response to a field in VASP, 4 runs (97 to 102 atoms): 668 to 1,150 s each on 16 vCPUs (AMD EPYC, Intel Xeon).", "r²SCAN+rVV10 force constants in VASP, 4 runs (97 to 102 atoms): 472 to 874 s each on 16 vCPUs (AMD EPYC).", "r²SCAN+rVV10 elastic constants in VASP, 6 runs (97 to 102 atoms): 650 to 1,398 s each on 16 vCPUs (AMD EPYC, Intel Xeon).", "HSE06 levels in VASP, 4 runs (97 to 102 atoms): 147 to 230 s each on 16 vCPUs (AMD EPYC, Intel Xeon).", "r²SCAN optical spectrum in VASP, 4 runs (97 to 102 atoms): 400 to 492 s each on 16 vCPUs (AMD EPYC, Intel Xeon)."]}